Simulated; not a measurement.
{"formula": "La3InO6", "space_group": "Cmc2_1", "property": "Seebeck coefficient against doping and temperature", "of": {"carriers": "electrons"}, "method": {"name": "Boltzmann equation at a constant relaxation time, on r²SCAN's bands with spin–orbit coupling", "program": "The DFT code and BoltzTraP2 26.3.1"}, "notes": ["BoltzTraP2 interpolated the bands from 104 k-points that symmetry leaves distinct, and misses further points near the edges by about 2 meV.", "Each mass is that of one parabolic band with as many electrons and the same conductivity or Seebeck coefficient.", "The values without an axis are for grains of all orientations side by side.", "While one sign of carrier conducts, the coefficient depends on how the relaxation time changes with energy, and not on its length. The second set of values has scattering in proportion to the density of states, which in doped crystals missed measurements by more, nearly always falling short, and sometimes had the wrong sign.", "The highest power factor is sought among the dopings of 10¹⁷ to 10²¹ per cm³ that give the coefficient the carriers' own sign, and leave the Fermi level within 0.5 eV of the gap.", "Doping only moves the Fermi level in the static crystal's bands, which is crude at 10²¹ per cm³. Phonon drag and polarons are left out, and whether the crystal can be so doped or so heated isn't calculated.", "The remaining notes are on the crystal's structure and ground state.", "The gap in r²SCAN is typically 20 to 30% too narrow, by our tests."], "caution": "Some of these results are doubtful; see the notes after them.", "values": {"net_doping_per_cm3": [1e+18, 1e+19, 1e+20, 1e+21], "seebeck_coefficient_microvolt_per_K": {"300 K": [-422, -230, -79, -17], "600 K": [-514, -318, -140, -33], "900 K": [-568, -371, -184, -47]}, "seebeck_coefficient_with_scattering_by_density_of_states_microvolt_per_K": {"300 K": [-370, -183, -48, 6], "600 K": [-460, -265, -94, 9], "900 K": [-510, -314, -130, 5]}, "seebeck_coefficient_by_axis_microvolt_per_K": {"a": {"300 K": [-422, -231, -79, -15], "600 K": [-514, -318, -140, -26], "900 K": [-568, -370, -183, -35]}, "b": {"300 K": [-423, -231, -80, -18], "600 K": [-515, -319, -142, -34], "900 K": [-570, -373, -186, -47]}, "c": {"300 K": [-421, -230, -78, -19], "600 K": [-512, -316, -139, -39], "900 K": [-567, -370, -184, -58]}}, "conductivity_over_relaxation_time_1e18_per_ohm_m_s": {"300 K": [0.047, 0.47, 4.3, 28], "600 K": [0.044, 0.44, 4.1, 27], "900 K": [0.041, 0.4, 3.8, 25]}, "conductivity_over_relaxation_time_by_axis_1e18_per_ohm_m_s": {"a": {"300 K": [0.044, 0.44, 4.1, 26], "600 K": [0.042, 0.41, 3.9, 24], "900 K": [0.038, 0.38, 3.6, 22]}, "b": {"300 K": [0.046, 0.46, 4.3, 29], "600 K": [0.043, 0.43, 4.1, 27], "900 K": [0.04, 0.4, 3.8, 26]}, "c": {"300 K": [0.051, 0.5, 4.6, 28], "600 K": [0.047, 0.47, 4.4, 28], "900 K": [0.043, 0.43, 4.1, 27]}}, "fermi_level_above_the_conduction_band_bottom_eV": {"300 K": [-0.06, 0.0, 0.12, 0.49], "600 K": [-0.18, -0.06, 0.1, 0.48], "900 K": [-0.32, -0.14, 0.07, 0.46]}, "conductivity_mass_in_electron_masses": {"300 K": [0.6, 0.6, 0.65, 1.0], "600 K": [0.64, 0.64, 0.68, 1.1], "900 K": [0.69, 0.7, 0.73, 1.1]}, "seebeck_mass_in_electron_masses": {"300 K": [0.57, 0.58, 0.59, 0.58], "600 K": [0.59, 0.59, 0.6, 0.55], "900 K": [0.6, 0.6, 0.6, 0.53]}, "highest_power_factor_over_relaxation_time_1e10_W_per_m_K2_s": {"300 K": 3.0, "600 K": 8.1, "900 K": 14}, "doping_at_that_power_factor_per_cm3": {"300 K": 4e+19, "600 K": 1e+20, "900 K": 2e+20}, "seebeck_coefficient_at_that_power_factor_microvolt_per_K": {"300 K": -137, "600 K": -140, "900 K": -152}, "gap_of_these_bands_eV": 3.26}, "structure": {"cell": {"a": 9.466, "b": 11.902, "c": 5.842}, "sites": [["La", "4a", 0, 0.1034, 0], ["La", "8b", 0.1958, 0.3934, 0.0432], ["In", "4a", 0, 0.314, 0.5678], ["O", "4a", 0, 0.2823, 0.2256], ["O", "4a", 0, 0.4681, 0.734], ["O", "8b", 0.1594, 0.0135, 0.2732], ["O", "8b", 0.1595, 0.2365, 0.7569]], "relaxed_in": "r²SCAN", "starting_structure": "a calculated one from the Alexandria database"}, "ground_state": {"method": "r²SCAN", "program": "dft", "energy_above_hull_meV_per_atom": 29, "magnetic_order": "none"}, "notes_on_the_results": {"notes": ["The bands have a gap of 3.26 eV, against a gap of 3.29 eV without spin–orbit coupling. r²SCAN puts empty f bands too low and filled ones too high, so these results would be unreliable if the narrow f bands of La lay near a band edge, which this calculation doesn't tell.", "Within 0.3 eV of their bottom, the conduction bands have minima at Γ (one valley)."], "on_the_method": {"known_error": "In our only tests with gaps over 1 eV in r²SCAN, on three oxides and TiCoSb, whose gaps reach 2.2 eV, it fell short of all 14 measured coefficients, typically by a third."}}, "run_times": {"this_property": ["r²SCAN+SOC single point with band energies, 3 runs (20 atoms, 32 k-points): from 46 s (bands at 27 k-points) to 1.9 min (bands at 86 k-points) on 16 vCPUs (AMD EPYC), summing to 3.5 min.", "BoltzTraP2, band interpolation and Boltzmann transport (20 atoms, 42 bands, 104 irreducible k-points): 11 s on 4 vCPUs (AMD EPYC).", "BoltzTraP2, band interpolation and search for valleys (20 atoms, 42 bands, 104 irreducible k-points): 3 s on 4 vCPUs (AMD EPYC).", "Together these used 57 vCPU-minutes."]}}